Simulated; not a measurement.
{"formula": "Y4Pt3Ga16", "space_group": "P4/mmm", "property": "Bader charges", "method": {"name": "r²SCAN, with Bader's analysis of the density", "program": "our DFT code", "known_error": "In our tests on over 100 crystals, our DFT code's and VASP's mean charges of an element differed by 0.01 e in the median, and by about 0.3 e at most, in perchlorates, where our DFT code's match a calculation with all the electrons."}, "notes": ["Sites are numbered by element in the order of the structure's list, and are given only where an element's atoms differ by 0.05 e or more.", "A Bader charge is not an oxidation state: in a salt it's usually smaller, and in an alloy it also counts how the atoms share the space.", "Our own script averages the atoms' charges, and gives any maximum of the density on a bond between two like atoms of a non-metal or metalloid to those atoms.", "Electrons between the atoms, as in an electride, count as an atom's unless the density has a maximum there.", "The values leave out spin–orbit coupling."], "values": {"mean_charges_e": {"Y": 1.57, "Pt": -1.38, "Ga": -0.13}, "charges_of_unlike_sites_e": {"Pt1": -1.27, "Pt2": -1.44, "Ga1": -0.3, "Ga2": -0.47, "Ga3": -0.35, "Ga4": 0.1}, "mean_basin_volumes_Å3": {"Y": 15.4, "Pt": 23.4, "Ga": 18.0}}, "structure": {"cell": {"a": 6.168, "c": 11.016}, "sites": [["Y", "4i", 0, 0.5, 0.1915], ["Pt", "1a", 0, 0, 0], ["Pt", "2e", 0, 0.5, 0.5], ["Ga", "2g", 0, 0, 0.2324], ["Ga", "2h", 0.5, 0.5, 0.2015], ["Ga", "4j", 0.2915, 0.2915, 0], ["Ga", "8r", 0.2528, 0.2528, 0.3762]], "relaxed_in": "r²SCAN", "starting_structure": "a calculated one from the Alexandria database"}, "ground_state": {"method": "r²SCAN", "program": "our DFT code", "energy_above_hull_meV_per_atom": 0, "magnetic_order": "none"}, "run_times": {"this_property": ["Our DFT code, r²SCAN single point with Bader charges (23 atoms, 192 k-points): 27 s on 16 vCPUs (Intel Xeon)."]}}